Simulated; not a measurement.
{"formula": "C6H4Ag2N4", "space_group": "P2_1/c", "property": "spin–orbit splittings at the band edges", "method": {"name": "r²SCAN with spin–orbit coupling", "program": "dft", "known_error": "In our tests on 11 semiconductors with no atom heavier than tellurium, r²SCAN's split-off energies were typically 5% under the measured ones (in Carrier and Wei, arXiv:cond-mat/0403409), while its gaps are usually too narrow, and its spin splittings have had only one test against measurement (Sakano et al., arXiv:1205.3005)."}, "notes": ["The bands, and so the gap, were made self-consistent with spin–orbit coupling, with no atom moved.", "The crystal has an inversion, which with time reversal keeps every level twofold, so no band's spins are split.", "Coordinates of k are in the reciprocal axes of the conventional cell.", "The remaining notes are on the crystal's structure and ground state.", "The gap in r²SCAN+rVV10 is typically 20 to 30% too narrow, by our tests."], "structure": {"cell": {"a": 9.219, "b": 5.919, "c": 6.381, "beta": 95.72}, "sites": [["Ag", "4e", 0.0027, 0.1963, 0.1777], ["C", "4e", 0.3305, 0.6938, 0.9821], ["C", "4e", 0.3353, 0.15, 0.3497], ["C", "4e", 0.424, 0.5106, 0.9605], ["N", "4e", 0.197, 0.6445, 0.8921], ["N", "4e", 0.2001, 0.0671, 0.3085], ["H", "4e", 0.3526, 0.6448, 0.5572], ["H", "4e", 0.3611, 0.1823, 0.7984]], "relaxed_in": "r²SCAN+rVV10", "starting_structure": "a measured one from the Crystallography Open Database"}, "values": {"r²SCAN_gap_without_the_coupling_eV": 2.82, "r²SCAN_gap_with_the_coupling_eV": 2.81, "valence_top_at": "Γ", "conduction_bottom_at": "near k = (0.31, 0, −0.06)", "valence_spin_splitting_meV": 0, "valence_spin_splitting_coefficient_α_eV_Å": 0, "conduction_spin_splitting_meV": 0, "conduction_spin_splitting_coefficient_α_eV_Å": 0}, "ground_state": {"method": "r²SCAN+rVV10", "program": "dft", "energy_above_hull_meV_per_atom": 310, "magnetic_order": "none"}, "notes_on_the_results": {"notes": ["Without the coupling, neither edge is a threefold level that lies clear of the other bands, so no split-off energy is given.", "The remaining notes are on the crystal's structure and ground state.", "Its volume ends 6% smaller than in the measured structure from which it began. The calculation leaves out thermal and zero-point expansion."]}, "run_times": {"this_property": ["r²SCAN single point (32 atoms, 24 k-points): 12 s on 4 vCPUs (AMD EPYC).", "r²SCAN single point (32 atoms, 120 k-points): 12 s on 16 vCPUs (AMD EPYC).", "r²SCAN single point with band energies, 2 runs (32 atoms, 24 k-points): 6 s (bands at 15 k-points) and 12 s (bands at 85 k-points) on 16 vCPUs (AMD EPYC).", "r²SCAN single point with band energies (32 atoms, 24 k-points, bands at 10 k-points): 14 s on 4 vCPUs (AMD EPYC).", "r²SCAN+SOC single point with band energies (32 atoms, 24 k-points, with a search for the band edges over many further k-points): 25 s on 16 vCPUs (AMD EPYC).", "Together these used 16 vCPU-minutes."]}}